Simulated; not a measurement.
{"formula": "Sr2AuSn3", "space_group": "Cm", "property": "Bader charges", "method": {"name": "r²SCAN, with Bader's analysis of the density", "program": "our DFT code", "known_error": "In our tests on over 100 crystals, our DFT code's and VASP's mean charges of an element differed by 0.01 e in the median, and by about 0.3 e at most, in perchlorates, where our DFT code's match a calculation with all the electrons."}, "notes": ["Sites are numbered by element in the order of the structure's list, and are given only where an element's atoms differ by 0.05 e or more.", "A Bader charge is not an oxidation state: in a salt it's usually smaller, and in an alloy it also counts how the atoms share the space.", "Our own script averages the atoms' charges, and gives any maximum of the density on a bond between two like atoms of a non-metal or metalloid to those atoms.", "Electrons between the atoms, as in an electride, count as an atom's unless the density has a maximum there.", "The values leave out spin–orbit coupling."], "values": {"mean_charges_e": {"Sr": 1.35, "Au": -1.2, "Sn": -0.5}, "charges_of_unlike_sites_e": {"Sn1": -0.6, "Sn2": -0.56, "Sn3": -0.34}, "mean_basin_volumes_Å3": {"Sr": 20.7, "Au": 31.6, "Sn": 32.7}}, "structure": {"cell": {"a": 11.718, "b": 4.952, "c": 7.854, "beta": 131.42}, "sites": [["Sr", "2a", 0, 0, 0], ["Sr", "2a", 0.1131, 0, 0.6103], ["Au", "2a", 0.386, 0, 0.5778], ["Sn", "2a", 0.3922, 0, 0.2124], ["Sn", "2a", 0.6927, 0, 0.9837], ["Sn", "2a", 0.7316, 0, 0.4104]], "relaxed_in": "r²SCAN", "starting_structure": "a calculated one from the Alexandria database"}, "ground_state": {"method": "r²SCAN", "program": "our DFT code", "energy_above_hull_meV_per_atom": 86, "magnetic_order": "none"}, "notes_on_the_results": {"notes": ["The remaining notes are on the crystal's structure and ground state.", "Another structure of this formula, one from Alexandria in space group Fmmm, lies 55 meV per atom below the crystal."]}, "run_times": {"this_property": ["Our DFT code, r²SCAN single point with Bader charges (6 atoms, 560 k-points): 76 s on 4 vCPUs (Intel Xeon)."]}}